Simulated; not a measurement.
{"formula": "KPb2CeBr8", "space_group": "P2/m", "property": "electric field gradients and quadrupole couplings", "method": {"name": "r²SCAN+U (U = 1 eV on Ce)", "program": "dft", "known_error": "In our tests on 74 crystals, none a known magnet or with a U, 83 quadrupole couplings lay typically 10% from the measured ones, but small ones can be far off, and in four salts with nearly degenerate d orbitals Fe's Mössbauer splittings were mostly 1.6 to 3 times too large."}, "notes": ["The gradients are for atoms at rest. Vzz is the tensor's principal value of largest size. A coupling is the size of eQVzz/h, for the isotope's tabulated quadrupole moment Q (Stone, IAEA, INDC(NDS)-0833, 2021). A site's number counts its element's sites in the structure's order.", "Spin–orbit coupling is left out, which can move the gradients at and beside Pb and Ce. In our tests it moved some heavy elements' by next to nothing, and Bi's in Bi₂Se₃ by over half.", "We haven't compared a gradient at Pb with measurement, so the known error doesn't cover it.", "The gradients are those of the magnetic state, whose order, uneven filling of the orbitals or slight distortion can give a site a gradient or an asymmetry that the structure's symmetry forbids. Where it makes a site's atoms differ, the largest is given. An NQR line leaves out the hyperfine field of that order, which would split it.", "The remaining notes are on the crystal's structure and ground state.", "In our tests on UO₂, CeO₂ and CeF₃, the gap in r²SCAN+U was about 1 to 3 eV too narrow (against the measured gaps in Chen and Kaltsoyannis, J. Phys. Chem. C 126, 11426, 2022; Lukens et al., Chemical Science, 2023; and Itoh et al., Journal of Luminescence, 2009).", "r²SCAN+U can choose the wrong magnetic order, or give one to a crystal that really has none."], "caution": "Some of these results are doubtful; see the notes after them.", "values": {"sites": {"K": {"Vzz_1e21_V_per_m2": 0.46, "asymmetry": 0.86, "isotope": "39K", "quadrupole_coupling_size_MHz": 0.671, "highest_NQR_line_MHz": 0.375}, "Pb": {"Vzz_1e21_V_per_m2": -8.11, "asymmetry": 0.35}, "Ce": {"Vzz_1e21_V_per_m2": null}, "Br1": {"Vzz_1e21_V_per_m2": -15.7, "asymmetry": 0.64, "Vzz_axis": "at 88° to its shortest bond (to Pb)", "isotope": "79Br", "quadrupole_coupling_size_MHz": 117, "highest_NQR_line_MHz": 62.4}, "Br2": {"Vzz_1e21_V_per_m2": -14.0, "asymmetry": 0.44, "Vzz_axis": "at 80° to its shortest bond (to Ce)", "isotope": "79Br", "quadrupole_coupling_size_MHz": 104, "highest_NQR_line_MHz": 53.9}, "Br3": {"Vzz_1e21_V_per_m2": 14.2, "asymmetry": 0.45, "Vzz_axis": "at 31° to its shortest bond (to Ce)", "isotope": "79Br", "quadrupole_coupling_size_MHz": 106, "highest_NQR_line_MHz": 54.7}}}, "structure": {"cell": {"a": 6.888, "b": 9.216, "c": 7.233, "beta": 90.64}, "sites": [["K", "1a", 0, 0, 0], ["Pb", "2l", 0.5, 0.2449, 0.5], ["Ce", "1b", 0, 0.5, 0], ["Br", "2m", 0.2646, 0, 0.6354], ["Br", "2n", 0.243, 0.5, 0.6655], ["Br", "4o", 0.2482, 0.2724, 0.1533]], "relaxed_in": "r²SCAN+U (U = 1 eV on Ce)", "starting_structure": "a calculated one from the Alexandria database"}, "ground_state": {"method": "r²SCAN+U", "program": "dft", "energy_above_hull_meV_per_atom": 41, "magnetic_order": "ferromagnetic", "kind_of_order_is_decided_in_this_method": false}, "notes_on_the_results": {"notes": ["In 10²¹ V/m², Vzz comes out as +2.45 (asymmetry 0.15) at Ce. That isn't given as a value, since the f shell may be partly filled, and this calculation can't be relied on for which of its orbitals are filled.", "By Löwdin's projections, Br1's p orbital along the axis of Vzz holds 1.94 electrons, and the two across it 1.76 each on average; Br2's p orbital along the axis of Vzz holds 1.91 electrons, and the two across it 1.76 each on average; Br3's p orbital along the axis of Vzz holds 1.71 electrons, and the two across it 1.88 each on average. These counts move charge from anions to cations, so they compare only between sites with like neighbours, and to about 0.03 electron. In our tests an imbalance of under 0.2 electron followed the gradient poorly.", "Where the asymmetry is near 1, Vzz's sign and axis say little.", "The remaining notes are on the crystal's structure and ground state.", "The magnetic order is undecided, since the lowest states are too close to rank with confidence.", "The electrons with a U may settle in several states, and this is the lowest that a search found in this cell."]}, "run_times": {"this_property": ["r²SCAN+U single point with electric field gradients (12 atoms, 96 k-points, spin-polarised): 30 s on 16 vCPUs (AMD EPYC).", "r²SCAN+U single point (12 atoms, 96 k-points, spin-polarised): 37 s on 16 vCPUs (Intel Xeon).", "Together these used 18 vCPU-minutes."]}}